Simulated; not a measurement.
{"formula": "BaCaGa4O8", "space_group": "Imm2", "property": "dielectric response", "method": {"name": "r²SCAN perturbation theory, at 0 K", "program": "dft", "known_error": "In our tests against measurements, in r²SCAN, electronic permittivities of main-group and closed-shell compounds were typically 4% too high (65 crystals), and static ones under 20 were 4% off (85, mostly measured at room temperature)."}, "notes": ["The indices and the reflectance, at normal incidence, hold well below the gap and above the vibrations, and the polarisability is by Clausius and Mossotti's relation. A single permittivity is a mean over directions, and the single index and the reflectance follow from the mean electronic permittivity. The principal indices are listed lowest first, and the birefringence is their spread.", "Tensors have x along a and y in the plane of a and b, and a Born tensor is that of the atom at its site's listed position, with a row for each direction of the field. An element's sites are numbered in the structure's order.", "The listed frequencies are harmonic, at Γ and transverse, with each degenerate set given once. Stability away from Γ wasn't calculated.", "The static permittivity is for a cell that keeps its shape, so it leaves out any part from a piezoelectric strain.", "The remaining notes are on the crystal's structure and ground state.", "The gap in r²SCAN is typically 20 to 30% too narrow, by our tests."], "values": {"static_permittivity": 11.3, "electronic_permittivity": 3.32, "ionic_permittivity": 8.01, "refractive_index": 1.82, "principal_refractive_indices": [1.797, 1.828, 1.84], "birefringence": 0.043, "reflectance_below_the_gap": 0.085, "electronic_polarisability_Å3_per_formula_unit": 20.3, "static_permittivity_tensor": [[11.9, 0, 0], [0, 10.9, 0], [0, 0, 11.1]], "electronic_permittivity_tensor": [[3.23, 0, 0], [0, 3.39, 0], [0, 0, 3.34]], "born_charges_e": [{"site": "Ba", "mean": 2.69, "tensor": [[3.0, 0, 0], [0, 2.57, 0], [0, 0, 2.49]]}, {"site": "Ca", "mean": 2.46, "tensor": [[2.39, 0, 0], [0, 2.57, 0], [0, 0, 2.4]]}, {"site": "Ga", "mean": 2.66, "tensor": [[2.5, -0.06, -0.35], [0.09, 2.75, 0.15], [0.04, -0.23, 2.75]]}, {"site": "O1", "mean": -1.97, "tensor": [[-1.69, 0, 0.23], [0, -2.4, 0], [0.23, 0, -1.83]]}, {"site": "O2", "mean": -1.98, "tensor": [[-2.64, 0, 0], [0, -1.73, -0.21], [0, -0.11, -1.58]]}, {"site": "O3", "mean": -1.97, "tensor": [[-1.68, 0.31, 0.22], [0.23, -1.97, -0.24], [0.12, -0.19, -2.27]]}], "infrared_active_frequencies_cm-1": [81, 89, 100, 129, 140, 157, 173, 191, 206, 219, 239, 239, 254, 265, 266, 297, 306, 337, 343, 423, 424, 514, 520, 541, 543, 554, 651, 666, 668, 708, 770], "permittivity_that_each_adds": [0.88, 0.71, 1.27, 0.34, 0.58, 0.52, 0.32, 0.3, 0.16, 0.05, 0.17, 0.07, 0.01, 0.01, 0.08, 0.03, 0.55, 0.0, 0.52, 0.34, 0.0, 0.16, 0.05, 0.2, 0.19, 0.04, 0.18, 0.09, 0.12, 0.01, 0.06], "other_optical_frequencies_cm-1": [128, 143, 184, 231, 485, 643, 669, 781], "highest_polar_longitudinal_frequency_cm-1": 807}, "structure": {"cell": {"a": 8.236, "b": 9.186, "c": 5.158}, "sites": [["Ba", "2a", 0, 0, 0], ["Ca", "2b", 0, 0.5, 0.4208], ["Ga", "8e", 0.2084, 0.3326, 0.9496], ["O", "4c", 0.1925, 0, 0.5633], ["O", "4d", 0, 0.3262, 0.0786], ["O", "8e", 0.2047, 0.3345, 0.5917]], "relaxed_in": "r²SCAN", "starting_structure": "a measured one from the Crystallography Open Database"}, "ground_state": {"method": "r²SCAN", "program": "dft", "energy_above_hull_meV_per_atom": 0, "magnetic_order": "none"}, "notes_on_the_results": {"notes": ["Of the 8.01 that the ions add to the mean permittivity, 1.27 comes from the vibration at 100 cm⁻¹ (kinetic energy 67% Ba, 18% Ga and 15% O), 0.88 from that at 81 cm⁻¹ (76% Ba and 14% Ga) and 0.71 from that at 89 cm⁻¹ (66% Ba, 15% Ga and 12% O). The polar vibrations' mean frequency, weighted by what each adds and taken over inverse squares, is 131 cm⁻¹.", "The lowest optical vibration's kinetic energy is 76% Ba and 14% Ga, and the highest one's 94% O."]}, "run_times": {"this_property": ["r²SCAN DFPT Γ-point phonons, permittivity and Born charges with their ground state (14 atoms, 45 k-points, 96-point k-mesh for the field's response in a reduced basis): 7.9 min on 16 vCPUs (Intel Xeon)."]}}